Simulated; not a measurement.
{"formula": "Sr2Ga", "space_group": "Cmcm", "property": "Bader charges", "method": {"name": "r²SCAN, with Bader's analysis of the density", "program": "our DFT code", "known_error": "In our tests on over 100 crystals, our DFT code's and VASP's mean charges of an element differed by 0.01 e in the median, and by about 0.3 e at most, in perchlorates, where our DFT code's match a calculation with all the electrons."}, "notes": ["Sites are numbered by element in the order of the structure's list, and are given only where an element's atoms differ by 0.05 e or more.", "A Bader charge is not an oxidation state: in a salt it's usually smaller, and in an alloy it also counts how the atoms share the space.", "Our own script averages the atoms' charges, and gives any maximum of the density on a bond between two like atoms of a non-metal or metalloid to those atoms."], "caution": "Some of these results are doubtful; see the notes after them.", "structure": {"cell": {"a": 4.852, "b": 21.775, "c": 4.486}, "sites": [["Sr", "4c", 0, 0.0736, 0.25], ["Sr", "4c", 0, 0.3106, 0.25], ["Ga", "4c", 0, 0.4684, 0.25]], "relaxed_in": "r²SCAN", "starting_structure": "a calculated one from the Alexandria database"}, "values": {"mean_charges_e": null}, "ground_state": {"method": "r²SCAN", "program": "our DFT code", "energy_above_hull_meV_per_atom": 33, "magnetic_order": "ferromagnetic", "kind_of_order_is_decided_in_this_method": false}, "notes_on_the_results": {"notes": ["A run for this analysis departs from the ground state's: a moment differs by 0.20 μB. So one of the two isn't converged, or they are in different states. For that reason its figures, which follow, don't count as the crystal's values.", "Bader charges, in e, as each element's mean: Sr +0.67 and Ga −1.35.", "Where an element's atoms differ, their charges by site are: Sr1 +1.23 and Sr2 +0.12.", "The atoms' regions have mean volumes, in Å³, of: Sr 39.6 and Ga 39.4.", "The remaining notes are on the crystal's structure and ground state.", "Another structure of this formula, one from Alexandria in space group C2/m, lies 24 meV per atom below the crystal.", "The magnetic order is undecided, since a rougher run with opposed spins, which are slight within the atomic spheres, ended near or below parallel spins and wasn't followed up. DFT often gives a metal weak moments that the real one lacks, so this one's may not be real."]}, "run_times": {"this_property": ["Our DFT code, r²SCAN single point with Bader charges (6 atoms, 400 k-points, spin-polarised): 38 s on 16 vCPUs (Intel Xeon)."]}}